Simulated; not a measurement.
{"formula": "Sc5Zr5Ga6", "space_group": "Amm2", "property": "orbital make-up of the electronic states", "method": {"name": "r²SCAN, with Löwdin's projections of the states", "program": "our DFT code", "known_error": "In our tests on 61 crystals, our DFT code and VASP agreed within 0.05 eV on a centre and 1 point on a share nine times in ten, but another choice of orbitals often changes a share by 10 to 60% of itself, and typically moves a centre by 0.1 eV, or by 0.3 for an early metal's d and 0.7 for a metal's p."}, "notes": ["Our DFT code projects the states on free atoms' orbitals, made orthogonal by Löwdin's method, and our own script averages over energy, so counts and shares are approximate.", "A shell's centre is the mean energy of the middle 80% of its filled states, over all its element's atoms, and its marks are the means around their 10% and 90% points. Its count includes its share of the bonds, so a formally empty shell has one too.", "Energies are from the Fermi level, and states are counted down to −17 eV. A shell may have gaps between its marks, so its centre is a mean and needn't be a level. Weight in a distant band can pull a mark far out, and the centre too.", "Densities of states are of both spins, and are converged to about 5%, except beside narrow peaks and in dips. Those at the Fermi level are averaged over about 0.1 eV, so beside a steep edge they take in its tail.", "The rest of the states lies in shells that aren't named, such as most elements' outer s, or in no orbital, as between the atoms. Most metals' empty p shells aren't projected on, so their neighbours' counts and shares take in part of that weight.", "The d shell of Sc is wide enough to take in part of the neighbours' states, so its weight in the filled states and at the Fermi level can be too high."], "values": {"filled_shells": {"Sc 3d": {"electrons_per_atom": 1.8, "centre_eV": -1.33, "lower_mark_eV": -4.7, "upper_mark_eV": -0.2}, "Zr 4d": {"electrons_per_atom": 2.9, "centre_eV": -1.26, "lower_mark_eV": -4.1, "upper_mark_eV": -0.3}, "Ga 4s": {"electrons_per_atom": 1.2, "centre_eV": -6.18, "lower_mark_eV": -7.4, "upper_mark_eV": -3.6}, "Ga 4p": {"electrons_per_atom": 2.7, "centre_eV": -1.64, "lower_mark_eV": -4.0, "upper_mark_eV": -0.5}}, "states_at_the_fermi_level_per_eV_per_atom": 0.73, "mean_states_per_eV_per_atom_in_ranges_from_the_fermi_level": {"−1.5 to 0 eV": 1.08, "−0.3 to 0 eV": 0.62, "0 to 0.3 eV": 0.71, "0 to 1.5 eV": 0.82}, "shares_at_the_fermi_level_percent": {"Zr 4d": 45, "Sc 3d": 36, "Ga 4p": 13, "the rest": 5}, "states_at_the_fermi_level_per_eV_per_atom_of_its_element": {"Sc 3d": 0.85, "Zr 4d": 1.05, "Ga 4s": 0.008, "Ga 4p": 0.26}}, "structure": {"cell": {"a": 5.851, "b": 13.876, "c": 8.06}, "sites": [["Sc", "2a", 0, 0, 0], ["Sc", "8f", 0.25, 0.167, 0.2582], ["Zr", "2b", 0.5, 0, 0.5178], ["Zr", "4d", 0, 0.1198, 0.6391], ["Zr", "4e", 0.5, 0.1187, 0.8753], ["Ga", "2a", 0, 0, 0.3643], ["Ga", "2b", 0.5, 0, 0.1564], ["Ga", "4d", 0, 0.1991, 0.9561], ["Ga", "4e", 0.5, 0.1992, 0.5589]], "relaxed_in": "r²SCAN", "starting_structure": "a calculated one from the Materials Project"}, "ground_state": {"method": "r²SCAN", "program": "our DFT code", "energy_above_hull_meV_per_atom": 16, "magnetic_order": "none"}, "notes_on_the_results": {"notes": ["Within 1.5 eV of the Fermi level the density of states, per eV and atom and averaged over about 0.1 eV, is highest (1.72) at −0.60 eV. It stays above half of that from −1.18 to −0.38 eV. Within 1.5 eV of the Fermi level it is lowest (0.42) at +0.55 eV."]}, "run_times": {"this_property": ["Our DFT code, r²SCAN single point with density of states (16 atoms, 150 k-points, 1,100-point k-mesh for the density of states): 98 s on 16 vCPUs (AMD EPYC)."]}}